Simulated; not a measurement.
{"formula": "LiC3O3N3H3Cl", "space_group": "R3m", "property": "Raman spectrum", "method": {"name": "harmonic modes at Γ, from force constants by displacements in r²SCAN+rVV10, and Born charges and Raman tensors by perturbation theory in r²SCAN, with Placzek's formula for a powder's areas at 532 nm and 300 K, off resonance", "program": "The DFT code, with our own scripts for the modes, their symmetries and their areas", "known_error": "In our tests on 40 insulators, half of 110 measured Raman lines were met within 1.4%, and nine in ten within 7%; the line of largest area was the one that is measured strongest in 8 of 10 crystals (whose spectra we took from memory), and no efficiency was set against a measured one."}, "notes": ["Strongest means of largest area. Widths aren't calculated, and a narrow line may stand taller.", "Only a few kinds of bond are examined in naming a mode's motion, so it may also stretch others.", "Polar modes are given at their transverse frequencies, with only the Raman area that is scattered within about 15 cm⁻¹ of those. Their longitudinal and oblique waves scatter at other frequencies, and are left out of the lines, the total and the shares.", "Stability away from Γ wasn't calculated.", "The remaining notes are on the crystal's structure and ground state.", "The gap in r²SCAN+rVV10 is typically 20 to 30% too narrow, by our tests."], "caution": "Some of these results are doubtful; see the notes after them.", "values": {"lines_allowed_by_symmetry": 22, "strongest_line_cm-1": 117, "strongest_line_percent_of_area": 31, "strongest_line_efficiency_1e-9_per_cm_per_sr": 150, "total_efficiency_1e-9_per_cm_per_sr": 490, "lines": [{"frequency_cm-1": 117, "symmetry": "E", "area_percent_of_strongest": 100, "kinetic_energy_and_motion": "O 80%; turns C₃H₃O₃N₃ groups"}, {"frequency_cm-1": 146, "symmetry": "A1", "area_percent_of_strongest": 2, "kinetic_energy_and_motion": "Cl 70%, N 16%"}, {"frequency_cm-1": 172, "symmetry": "E", "area_percent_of_strongest": 20, "kinetic_energy_and_motion": "Cl 75%"}, {"frequency_cm-1": 199, "symmetry": "E", "area_percent_of_strongest": 4, "kinetic_energy_and_motion": "N 86%; bends C₃H₃O₃N₃ groups"}, {"frequency_cm-1": 213, "symmetry": "A1", "area_percent_of_strongest": "<1", "kinetic_energy_and_motion": "O 60%, N 31%; bends C₃H₃O₃N₃ groups"}, {"frequency_cm-1": 360, "symmetry": "A1", "area_percent_of_strongest": 3, "kinetic_energy_and_motion": "Li 90%"}, {"frequency_cm-1": 369, "symmetry": "E", "area_percent_of_strongest": 4, "kinetic_energy_and_motion": "O 52%, Li 45%"}, {"frequency_cm-1": 418, "symmetry": "E", "area_percent_of_strongest": 2, "kinetic_energy_and_motion": "Li 40%, O 29%, N 23%; bends C₃H₃O₃N₃ groups"}, {"frequency_cm-1": 563, "symmetry": "E", "area_percent_of_strongest": 8, "kinetic_energy_and_motion": "O 31%, N 30%, C 28%; bends C₃H₃O₃N₃ groups"}, {"frequency_cm-1": 723, "symmetry": "A1", "area_percent_of_strongest": 29, "kinetic_energy_and_motion": "O 65%, C 31%; stretches C–N symmetrically"}, {"frequency_cm-1": 740, "symmetry": "E", "area_percent_of_strongest": "<1", "kinetic_energy_and_motion": "C 77%; bends C₃H₃O₃N₃ groups"}, {"frequency_cm-1": 759, "symmetry": "A1", "area_percent_of_strongest": "<1", "kinetic_energy_and_motion": "C 69%, N 26%; bends C₃H₃O₃N₃ groups"}, {"frequency_cm-1": 836, "symmetry": "A1", "area_percent_of_strongest": "<1", "kinetic_energy_and_motion": "H 97%; bends C₃H₃O₃N₃ groups"}, {"frequency_cm-1": 839, "symmetry": "E", "area_percent_of_strongest": 3, "kinetic_energy_and_motion": "H 81%; bends C₃H₃O₃N₃ groups"}, {"frequency_cm-1": 1009, "symmetry": "A1", "area_percent_of_strongest": 4, "kinetic_energy_and_motion": "N 89%; bends C₃H₃O₃N₃ groups"}, {"frequency_cm-1": 1079, "symmetry": "E", "area_percent_of_strongest": "<1", "kinetic_energy_and_motion": "N 54%, H 32%; stretches C–N"}, {"frequency_cm-1": 1428, "symmetry": "E", "area_percent_of_strongest": "<1", "kinetic_energy_and_motion": "H 42%, C 36%"}, {"frequency_cm-1": 1500, "symmetry": "E", "area_percent_of_strongest": 3, "kinetic_energy_and_motion": "C 39%, N 37%; stretches C–N"}, {"frequency_cm-1": 1730, "symmetry": "E", "area_percent_of_strongest": "<1", "kinetic_energy_and_motion": "C 59%, O 21%; stretches C–O"}, {"frequency_cm-1": 1779, "symmetry": "A1", "area_percent_of_strongest": 32, "kinetic_energy_and_motion": "C 69%, O 31%; stretches C–O"}, {"frequency_cm-1": 3103, "symmetry": "E", "area_percent_of_strongest": 34, "kinetic_energy_and_motion": "H 92%; stretches N–H"}, {"frequency_cm-1": 3200, "symmetry": "A1", "area_percent_of_strongest": 70, "kinetic_energy_and_motion": "H 92%; stretches N–H"}], "optical_modes_by_where_symmetry_allows_them": {"Raman and infrared": "9A1 + 13E", "neither Raman nor infrared": "4A2"}, "mean_electronic_permittivity": 2.57}, "structure": {"cell": {"a": 7.701, "c": 9.199}, "sites": [["Li", "3a", 0, 0, 0], ["C", "9b", 0.105, 0.895, 0.6066], ["O", "9b", 0.1966, 0.8034, 0.606], ["N", "9b", 0.2333, 0.7667, 0.2733], ["H", "9b", 0.1559, 0.8441, 0.2709], ["Cl", "3a", 0, 0, 0.2577]], "relaxed_in": "r²SCAN+rVV10", "starting_structure": "a measured one from the Crystallography Open Database"}, "ground_state": {"method": "r²SCAN+rVV10", "program": "dft", "energy_above_hull_meV_per_atom": 0, "magnetic_order": "none"}, "notes_on_the_results": {"notes": ["The line at 3200 cm⁻¹ is 70% as strong as the strongest, so the calculation's error could make them change places."]}, "run_times": {"this_property": ["r²SCAN+rVV10 finite-difference Γ-point phonons with their ground state (14 atoms, 54 k-points): 33 s on 16 vCPUs (AMD EPYC).", "r²SCAN DFPT permittivity and Born charges with their ground state (14 atoms, 54 k-points, further k-points of its own for the field's response): 9 s on 16 vCPUs (AMD EPYC).", "r²SCAN DFPT Raman tensors and χ⁽²⁾ with their ground state (14 atoms, 3×3×3 k-mesh, 4×4×4 k-mesh for the density and further k-points of its own for the field's response): 19 s on 16 vCPUs (AMD EPYC).", "Together these used 16 vCPU-minutes."]}}